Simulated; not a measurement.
{"formula": "CsRbMoSe4", "space_group": "P2_1/m", "property": "relaxed structure and formation energy", "method": {"name": "r²SCAN+rVV10", "program": "dft"}, "notes": ["A learned potential took the relaxation's first steps, and DFT finished it. No distortion of lower symmetry was looked for, except any that an order of spins or orbitals brings, so the crystal may be unstable against one.", "The hull is built from a list of measured and predicted phases of these elements, in the same method. Most of those were relaxed by a learned potential and then loosely by DFT, which in a few left the potential's cell as it was.", "In our tests the cohesive energies of 22 transition metals missed by 0.4 eV per atom on average, and a compound carries its elements' errors in proportion.", "A label such as Se1 counts that element's sites, in the structure's order.", "The formation energy is relative to bcc Cs, bcc Rb, bcc Mo and trigonal Se.", "Our list of phases has no other structure of this formula, so none was compared.", "The gap in r²SCAN+rVV10 is typically 20 to 30% too narrow, by our tests."], "structure": {"cell": {"a": 6.867, "b": 7.275, "c": 10.155, "beta": 108.59}, "sites": [["Cs", "2e", 0.2588, 0.25, 0.3872], ["Rb", "2e", 0.6908, 0.25, 0.9848], ["Mo", "2e", 0.117, 0.25, 0.773], ["Se", "2e", 0.1979, 0.25, 0.0143], ["Se", "2e", 0.7646, 0.25, 0.6668], ["Se", "4f", 0.2578, 0.5062, 0.7044]], "relaxed_in": "r²SCAN+rVV10", "before_relaxation": {"source": "a calculated one from the Alexandria database", "space_group": "P2_1/m", "cell": {"a": 7.135, "b": 7.422, "c": 10.581, "beta": 109.05}, "sites": [["Cs", "2e", 0.2428, 0.25, 0.397], ["Rb", "2e", 0.6908, 0.25, 0.9815], ["Mo", "2e", 0.1145, 0.25, 0.7787], ["Se", "2e", 0.1948, 0.25, 0.0121], ["Se", "2e", 0.771, 0.25, 0.6734], ["Se", "4f", 0.2525, 0.5033, 0.7129]]}}, "values": {"formation_energy_eV_per_atom": -1.007, "energy_above_hull_meV_per_atom": 3, "cohesive_energy_eV_per_atom": 3.64, "band_gap_eV": 1.42, "gap_is_direct": false, "least_direct_gap_eV": 1.47, "density_g_per_cm3": 4.35, "volume_Å3_per_atom": 34.35, "magnetic_order": "none", "dimensions_of_bonding": 3, "is_polar": false, "nearest_neighbours_Å": {"Mo–Se": 2.31, "Rb–Se": 3.4, "Cs–Se": 3.67}, "neighbours": {"Cs": "10 Se at 3.67 to 4.12 Å", "Rb": "9 Se at 3.40 to 3.88 Å and 1 Mo at 3.84 Å", "Mo": "4 Se (3 at 2.31 and 1 at 2.33 Å) [MoSe₄ tetrahedron]", "Se1": "1 Mo at 2.33 Å, 4 Rb (1 at 3.40, 1 at 3.49 and 2 at 3.72 Å) and 1 Cs at 3.68 Å", "Se2": "1 Mo at 2.31 Å, 1 Rb at 3.42 Å and 3 Cs (2 at 3.67 and 1 at 3.72 Å)", "Se3": "1 Mo at 2.31 Å, 2 Rb at 3.54 and 3.88 Å and 3 Cs (1 at 3.72, 1 at 3.81 and 1 at 4.12 Å)"}, "lowest_mixture_of_other_formulas": [{"formula": "Cs2MoSe4", "space_group": "Pnma", "share_of_atoms": 0.5, "formation_energy_eV_per_atom": -1.039, "structure_is_from": "the Materials Project"}, {"formula": "Rb2MoSe4", "space_group": "Pnma", "share_of_atoms": 0.5, "formation_energy_eV_per_atom": -0.982, "structure_is_from": "the Materials Project"}], "energy_above_that_mixture_meV_per_atom": 3}, "notes_on_the_results": {"notes": ["No moments survive from a start with parallel spins.", "The band gap is indirect, from the zone-boundary point k = (0.5, 0, −0.5) to a point near k = (0.17, 0, 0.07). The least direct gap lies at a point near k = (0.42, 0, −0.06). Here k is in the reciprocal axes of the conventional cell."], "on_the_method": {"known_error": "On compounds with a large volume per atom in our tests, it missed measured formation enthalpies by 0.06 eV per atom and volumes by 1.7% on average. Its competing phases and elements may have used any of our builds. Put on one zero, their energies agreed within 0.13 meV per atom in nine of ten, but about one magnetic run in fifty ended in another state."}}, "run_times": {"relaxation_and_ground_state": ["The learned potential PET-MAD, first guess at the structure, which DFT may not use (14 atoms): 14 s on 4 vCPUs (AMD EPYC).", "r²SCAN+rVV10 single point, 2 runs (14 atoms): 11 s (24 k-points, spin-polarised) and 17 s (90 k-points) on 16 vCPUs (Intel Xeon).", "r²SCAN+rVV10 relaxation (14 atoms, 24 k-points, 7 steps): 17 s on 16 vCPUs (Intel Xeon).", "r²SCAN+rVV10 single point with band energies, 3 runs (14 atoms, 24 k-points): from 7 s (bands at 40 k-points) to 18 s (bands at 77 k-points) on 16 vCPUs, summing to 40 s.", "r²SCAN+rVV10 single point with band energies (14 atoms, 24 k-points, bands at 10 k-points): 18 s on 4 vCPUs (Intel Xeon).", "Together these used 25 vCPU-minutes."]}}